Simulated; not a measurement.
{"formula": "Cd5TeS4", "space_group": "I-4m2", "property": "infrared spectrum", "method": {"name": "r²SCAN+rVV10, from the harmonic vibrations at Γ and the Born charges, with the response to a field in r²SCAN", "program": "dft", "known_error": "In our tests of r²SCAN on 200 measured infrared and Raman lines of 41 crystals, half of the frequencies were within 1.6% and nine in ten within 7%, soft ones worst, but no intensity was compared with a measurement."}, "notes": ["By symmetry, the optical modes are 4A1, seen in Raman spectra alone; and 5B2 + 9E, seen in both Raman and infrared spectra.", "Only a few kinds of bond are examined in naming a mode's motion, so it may also stretch others.", "The lines are at their harmonic, transverse frequencies. Stability away from Γ wasn't calculated. Intensities are areas, averaged over directions and for a mole of the formula as it's written. A relative one has the largest as 100, and is null where symmetry forbids the line. Brackets give the direction of the field that is absorbed. Only the main shares of the kinetic energy are given.", "The values leave out spin–orbit coupling.", "The remaining notes are on the crystal's structure and ground state.", "Without spin–orbit coupling, a narrow gap in r²SCAN+rVV10 of a compound of Sb, Te, Hg or Tl can be too wide as well as too narrow.", "With spin–orbit coupling a gap in r²SCAN+rVV10 is usually too narrow, so it needn't be nearer the real one than the gap without."], "caution": "The crystal's structure or ground state is in some doubt; see the notes after the results.", "values": {"infrared_active_lines": 14, "strongest_line_cm-1": 236, "its_intensity_km_per_mol": 1544, "total_intensity_km_per_mol": 2649, "highest_polar_longitudinal_frequency_cm-1": 287, "lines": [{"frequency_cm-1": 28, "symmetry": "E (⊥ c)", "relative_intensity": 0, "raman_active": true, "kinetic_energy": "Cd 68%, Te 24%"}, {"frequency_cm-1": 41, "symmetry": "E (⊥ c)", "relative_intensity": 0, "raman_active": true, "kinetic_energy": "Cd 79%"}, {"frequency_cm-1": 48, "symmetry": "E (⊥ c)", "relative_intensity": 0, "raman_active": true, "kinetic_energy": "Cd 85%"}, {"frequency_cm-1": 54, "symmetry": "E (⊥ c)", "relative_intensity": 0, "raman_active": true, "kinetic_energy": "Cd 87%"}, {"frequency_cm-1": 73, "symmetry": "B2 (∥ c)", "relative_intensity": 0, "raman_active": true, "kinetic_energy": "Cd 68%, Te 23%"}, {"frequency_cm-1": 82, "symmetry": "A1", "relative_intensity": null, "raman_active": true, "kinetic_energy": "Cd 84%, S 16%"}, {"frequency_cm-1": 129, "symmetry": "B2 (∥ c)", "relative_intensity": 0, "raman_active": true, "kinetic_energy": "Cd 90%"}, {"frequency_cm-1": 136, "symmetry": "A1", "relative_intensity": null, "raman_active": true, "kinetic_energy": "Cd 97%"}, {"frequency_cm-1": 149, "symmetry": "E (⊥ c)", "relative_intensity": 11, "raman_active": true, "kinetic_energy": "Te 52%, Cd 48%"}, {"frequency_cm-1": 169, "symmetry": "B2 (∥ c)", "relative_intensity": 10, "raman_active": true, "kinetic_energy": "Te 51%, Cd 46%"}, {"frequency_cm-1": 232, "symmetry": "B2 (∥ c)", "relative_intensity": 45, "raman_active": true, "kinetic_energy": "S 80%, Cd 17%", "motion": "stretches Cd–S"}, {"frequency_cm-1": 236, "symmetry": "E (⊥ c)", "relative_intensity": 100, "raman_active": true, "kinetic_energy": "S 79%, Cd 20%", "motion": "stretches Cd–S"}, {"frequency_cm-1": 247, "symmetry": "E (⊥ c)", "relative_intensity": 4, "raman_active": true, "kinetic_energy": "S 83%, Cd 17%", "motion": "stretches Cd–S"}, {"frequency_cm-1": 262, "symmetry": "E (⊥ c)", "relative_intensity": 1, "raman_active": true, "kinetic_energy": "S 86%", "motion": "stretches Cd–S"}, {"frequency_cm-1": 275, "symmetry": "E (⊥ c)", "relative_intensity": 0, "raman_active": true, "kinetic_energy": "S 88%", "motion": "stretches Cd–S"}, {"frequency_cm-1": 278, "symmetry": "A1", "relative_intensity": null, "raman_active": true, "kinetic_energy": "S 97%", "motion": "stretches Cd–S"}, {"frequency_cm-1": 279, "symmetry": "B2 (∥ c)", "relative_intensity": 0, "raman_active": true, "kinetic_energy": "S 89%", "motion": "stretches Cd–S"}, {"frequency_cm-1": 280, "symmetry": "A1", "relative_intensity": null, "raman_active": true, "kinetic_energy": "S 84%, Cd 16%", "motion": "stretches Cd–S"}]}, "structure": {"cell": {"a": 4.256, "c": 29.538}, "sites": [["Cd", "2a", 0, 0, 0], ["Cd", "4e", 0, 0, 0.1896], ["Cd", "4e", 0, 0, 0.4056], ["Te", "2c", 0, 0.5, 0.25], ["S", "4f", 0, 0.5, 0.0472], ["S", "4f", 0, 0.5, 0.6418]], "relaxed_in": "r²SCAN+rVV10", "starting_structure": "a calculated one from the Materials Project"}, "ground_state": {"method": "r²SCAN+rVV10", "program": "dft", "energy_above_hull_meV_per_atom": 23, "magnetic_order": "none"}, "notes_on_the_results": {"notes": ["The Born charges, as means over directions and each element's atoms, are 2.20 for Cd, −1.80 for Te and −2.31 for S.", "The remaining notes are on the crystal's structure and ground state.", "Learned potentials relaxed some other structures of this formula and put them higher, and DFT didn't calculate them, so one may still be lower."]}, "run_times": {"this_property": ["r²SCAN+rVV10 finite-difference Γ-point phonons with their ground state (10 atoms, 100 k-points): 87 s on 16 vCPUs (AMD EPYC).", "r²SCAN DFPT permittivity and Born charges with their ground state (10 atoms, 100 k-points, 675-point k-mesh for the density and further k-points of its own for the field's response): 73 s on 16 vCPUs (AMD EPYC).", "Together these used 43 vCPU-minutes."]}}